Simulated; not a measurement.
{"formula": "La2YAl2", "space_group": "P4/mbm", "property": "orbital make-up of the electronic states", "method": {"name": "r²SCAN, with Löwdin's projections of the states", "program": "our DFT code", "known_error": "In our tests on 61 crystals, our DFT code and VASP agreed within 0.05 eV on a centre and 1 point on a share nine times in ten, but another choice of orbitals often changes a share by 10 to 60% of itself, and typically moves a centre by 0.1 eV, or by 0.3 for an early metal's d and 0.7 for a metal's p."}, "notes": ["Our DFT code projects the states on free atoms' orbitals, made orthogonal by Löwdin's method, and our own script averages over energy, so counts and shares are approximate.", "A shell's centre is the mean energy of the middle 80% of its filled states, over all its element's atoms, and its marks are the means around their 10% and 90% points. Its count includes its share of the bonds, so a formally empty shell has one too.", "Energies are from the Fermi level, and states are counted down to −12 eV, or −17 for La 5d, Y 4d and Al 3p. A shell may have gaps between its marks, so its centre is a mean and needn't be a level. Weight in a distant band can pull a mark far out, and the centre too.", "Densities of states are of both spins, and are converged to about 5%, except beside narrow peaks and in dips. Those at the Fermi level are averaged over about 0.1 eV, so beside a steep edge they take in its tail.", "The rest of the states lies in shells that aren't named, such as most elements' outer s, or in no orbital, as between the atoms. Most metals' empty p shells aren't projected on, so their neighbours' counts and shares take in part of that weight.", "The d shells of La and Y are wide enough to take in part of the neighbours' states, so their weight in the filled states and at the Fermi level can be too high.", "The f shell of La is empty in the free atom, so its count is mixed in from other states, and its weight in the filled states and at the Fermi level depends much on the projection."], "values": {"filled_shells": {"La 5d": {"electrons_per_atom": 2.2, "centre_eV": -1.08, "lower_mark_eV": -4.0, "upper_mark_eV": -0.2}, "La 4f": {"electrons_per_atom": 0.1, "centre_eV": -0.66, "lower_mark_eV": -2.7, "upper_mark_eV": -0.1}, "Y 4d": {"electrons_per_atom": 1.7, "centre_eV": -1.02, "lower_mark_eV": -3.9, "upper_mark_eV": -0.2}, "Al 3p": {"electrons_per_atom": 2.3, "centre_eV": -1.16, "lower_mark_eV": -4.1, "upper_mark_eV": -0.2}}, "states_at_the_fermi_level_per_eV_per_atom": 1.05, "mean_states_per_eV_per_atom_in_ranges_from_the_fermi_level": {"−1.5 to 0 eV": 1.13, "−0.3 to 0 eV": 1.62, "0 to 0.3 eV": 0.63, "0 to 1.5 eV": 0.93}, "shares_at_the_fermi_level_percent": {"La 5d": 42, "Al 3p": 30, "Y 4d": 16, "La 4f": 3, "the rest": 9}, "states_at_the_fermi_level_per_eV_per_atom_of_its_element": {"La 5d": 1.1, "La 4f": 0.089, "Y 4d": 0.84, "Al 3p": 0.79}}, "structure": {"cell": {"a": 8.015, "c": 4.734}, "sites": [["La", "4g", 0.1734, 0.6734, 0], ["Y", "2b", 0, 0, 0.5], ["Al", "4h", 0.3821, 0.8821, 0.5]], "relaxed_in": "r²SCAN", "starting_structure": "a calculated one from the Alexandria database"}, "ground_state": {"method": "r²SCAN", "program": "our DFT code", "energy_above_hull_meV_per_atom": 61, "magnetic_order": "none"}, "notes_on_the_results": {"notes": ["Within 1.5 eV of the Fermi level the density of states, per eV and atom and averaged over about 0.1 eV, is highest (1.99) at +0.85 eV. It stays above half of that from +0.48 to +1.03 eV. Within 1.5 eV of the Fermi level it is lowest (0.33) at +0.30 eV.", "The remaining notes are on the crystal's structure and ground state.", "Another structure of this formula, one from Alexandria in space group Immm, lies 18 meV per atom below the crystal."]}, "run_times": {"this_property": ["Our DFT code, r²SCAN single point with density of states (10 atoms, 200 k-points, 896-point k-mesh for the density of states): 17 s on 16 vCPUs (Intel Xeon)."]}}